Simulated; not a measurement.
{"formula": "C16H20CuN4O6", "space_group": "P-1", "property": "band gap and magnetic moments under pressure", "method": {"name": "r²SCAN+rVV10, from cells of slightly less and more volume with the shape and atoms relaxed, at 0 K", "program": "dft", "known_error": "In our tests of r²SCAN on nine mostly stiff crystals without moments, the gap's dE/d ln V was on average 1.0 eV from the measured one and its dE/dP 7 meV per GPa, though a soft crystal's error per GPa can be many times that, and those tests say nothing of a magnet's slopes."}, "notes": ["The remaining notes are on the crystal's structure and ground state.", "r²SCAN binds monovalent Cu in oxides too weakly against divalent Cu and the metal, by about 0.1 eV for each Cu atom in our test against measurement. So it makes Cu₂O unstable against CuO and Cu, though the real one is stable.", "Without a U, the gap in r²SCAN+rVV10 of a compound with moments on an open d shell can be several times too narrow.", "r²SCAN+rVV10 can choose the wrong magnetic order, or give one to a crystal that really has none."], "caution": "The crystal's structure or ground state is in some doubt; see the notes after the results.", "structure": {"cell": {"a": 4.156, "b": 9.444, "c": 11.215, "alpha": 75.07, "beta": 85.74, "gamma": 79.32}, "sites": [["N", "2i", 0.2695, 0.9249, 0.87], ["N", "2i", 0.4025, 0.087, 0.2915], ["H", "2i", 0.0898, 0.4841, 0.1289], ["H", "2i", 0.1431, 0.2522, 0.4478], ["H", "2i", 0.1964, 0.8251, 0.3697], ["H", "2i", 0.1379, 0.71, 0.899], ["H", "2i", 0.2014, 0.4896, 0.753], ["H", "2i", 0.2431, 0.5739, 0.3382], ["H", "2i", 0.2596, 0.5168, 0.4816], ["H", "2i", 0.3234, 0.4338, 0.9102], ["H", "2i", 0.4547, 0.3062, 0.304], ["H", "2i", 0.4814, 0.8947, 0.2163], ["Cu", "1a", 0, 0, 0], ["C", "2i", 0.0356, 0.2914, 0.8598], ["C", "2i", 0.0821, 0.1415, 0.4697], ["C", "2i", 0.114, 0.902, 0.4267], ["C", "2i", 0.1278, 0.4418, 0.8481], ["C", "2i", 0.1968, 0.0435, 0.3961], ["C", "2i", 0.2816, 0.7887, 0.8454], ["C", "2i", 0.4635, 0.9972, 0.787], ["C", "2i", 0.4829, 0.7796, 0.7453], ["O", "2i", 0.1598, 0.1876, 0.9499], ["O", "2i", 0.1571, 0.7237, 0.2146], ["O", "2i", 0.294, 0.4836, 0.4064]], "relaxed_in": "r²SCAN+rVV10", "starting_structure": "a measured one from the Crystallography Open Database"}, "values": {"gap_slope_with_pressure_meV_per_GPa": null, "gap_slope_with_log_volume_eV": null, "least_direct_gap_slope_with_log_volume_eV": null, "log_moment_slope_with_log_volume": null, "hydrostatic_bulk_modulus_GPa": null}, "ground_state": {"method": "r²SCAN+rVV10", "program": "dft", "energy_above_hull_meV_per_atom": 182, "band_gap_eV": 1.88, "magnetic_order": "ferromagnetic", "kind_of_order_is_decided_in_this_method": false}, "notes_on_the_results": {"notes": ["Under pressure the structure rearranges, with atoms moving by up to 0.20 Å, so the numbers that follow may be far off, and don't count as results. With 2% less and more volume (steps of 0.02 in ln V), and the shape and atoms relaxed, in the same magnetic order, the pressure changes by +0.27 and −0.23 GPa, which is a bulk modulus of 12.5 GPa. Each 1% of volume changes a by 1.24%, b by 0.15% and c by −0.22%, and the angles too. The r²SCAN+rVV10 gap changes by −1 meV when squeezed and by +1 meV when stretched, so dE/d ln V is 0.05 eV and dE/dP is −4.4 meV per GPa. The least direct gap changes by −88 meV when squeezed and by +91 meV when stretched, so its dE/d ln V is 4.48 eV and its dE/dP is −357.0 meV per GPa. The moments are too weak for a slope, at 0.025 μB per atom. From the squeezed cell to the stretched one, the integral of the spin density's size is 0.025, 0.025 and 0.025 μB per atom.", "The remaining notes are on the crystal's structure and ground state.", "Its volume ends 7% smaller and its cell's a ends 12% shorter than in the measured structure from which it began. The calculation leaves out thermal and zero-point expansion.", "The magnetic order is undecided, since the lowest states are too close to rank with confidence."]}, "run_times": {"this_property": ["r²SCAN+rVV10 relaxation in a fixed cell, 11 runs (47 atoms, 108 k-points, spin-polarised): from 38 s (1 step) to 2.5 min (8 steps) on 16 vCPUs (AMD EPYC), summing to 20 min.", "r²SCAN+rVV10 single point with band energies, 3 runs (47 atoms, 108 k-points, bands at 48 k-points, spin-polarised): 38 to 42 s each on 16 vCPUs (AMD EPYC), summing to 2.0 min.", "Together these used 5.9 vCPU-hours."]}}